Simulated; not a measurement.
{"formula": "Ag2InGaTe4", "space_group": "I-4", "property": "point defect", "of": {"defect": "Sn on In's site"}, "method": {"name": "r²SCAN+rVV10 supercell at one k-point, searched from several starting structures in PBEsol, corrected for its size, and set against HSE06's band edges", "program": "VASP 6.6.1, with our DFT code for the band edges and the permittivity, and pydefect 0.10.1 for the correction", "known_error": "Twenty donors' levels were 0.15 eV from measured ones on average, but the seven deeper than 0.1 eV were 0.4 off and the worst 1.4; formation energies were 0.5 eV off for Schottky and Frenkel pairs, nearly all in halides, and a like calculation of neutral oxygen vacancies was 0.8 eV off."}, "notes": ["Charges from +1 to −1 were calculated, in a supercell of 48 atoms whose images lie 11.9 Å apart. There, at one mean-value k-point, away from Γ, VASP relaxed ten defect structures with PBEsol, and then, with r²SCAN+rVV10, the best at each charge that the defect held. A relaxation stops, often at its first step in the second functional, once it is predicted to gain under 4 meV more in the first or 8 meV in the second, and that gain is counted. One that runs out of steps may have up to 50 meV left. The size correction (after Kumagai and Oba) uses a static permittivity of 11.9 to 12.5 by axis.", "Only the nearest neighbours are listed, so longer bonds may be left out.", "The remaining notes are on the crystal's structure and ground state.", "r²SCAN+rVV10 puts Cu's and Ag's filled d levels too high, so such a compound's gap is typically 0.6 to 1.1 eV too narrow, and can close.", "With spin–orbit coupling a gap in r²SCAN+rVV10 is usually too narrow, so it needn't be nearer the real one than the gap without."], "caution": "Some of these results are doubtful; see the notes after them.", "structure": {"cell": {"a": 6.398, "c": 12.418}, "sites": [["Ag", "2a", 0, 0, 0], ["Ag", "2c", 0, 0.5, 0.25], ["In", "2b", 0, 0, 0.5], ["Ga", "2d", 0, 0.5, 0.75], ["Te", "8g", 0.2373, 0.2573, 0.8697]], "relaxed_in": "r²SCAN+rVV10", "starting_structure": "a calculated one from the Materials Project"}, "values": {"host_band_gap_eV": 1.13, "stable_charges": [1, 0], "transition_levels": [{"charges": "+1/0", "above_valence_band_eV": 0.82, "below_conduction_band_eV": 0.31}], "formation_energy_with_fermi_level_at_valence_band_top_eV": {"+1": 0.01, "0": 0.83, "-1": 1.98}, "formation_energy_with_fermi_level_in_mid_gap_eV": 0.57, "growth_for_these_energies": {"favours_the_defect": "most", "chemical_potentials_from_elements_at_0_K_eV": {"Sn": -0.3, "In": -0.77}, "in_equilibrium_with": ["solid AgInTe₂ from the Materials Project", "solid AgSnTe₂ (structure by analogy)"]}, "unpaired_electrons": {"+1": 0, "0": 1}, "capture_of_a_carrier": {"charge_before": 0, "captures": "hole", "zero_phonon_line_eV": 0.82, "relaxation_energy_eV": 0.18, "mean_phonon_energy_meV": 16, "huang_rhys_factor": 11.6, "classical_barrier_to_nonradiative_capture_eV": 0.55, "emission_peak_if_radiative_eV": 0.63, "emission_width_at_300_K_eV": 0.23}}, "ground_state": {"method": "r²SCAN+rVV10", "program": "our DFT code", "energy_above_hull_meV_per_atom": 2, "magnetic_order": "none"}, "notes_on_the_results": {"notes": ["Aligned by the mean electrostatic potential, HSE06's valence-band top lies 0.27 eV below r²SCAN+rVV10's, and its conduction-band bottom 0.20 eV above r²SCAN+rVV10's, whose gap is 0.67 eV with the supercell's settings. These values leave out spin–orbit coupling, which narrows the ground state's gap by 0.19 eV. Unless it is said below, a deep level stays put while those edges move, so its depth changes by that edge's shift.", "No negative state was found to be stable in the gap (though the crossing (0/−1) lies only 0.02 eV inside the conduction band).", "At a charge of +1, it has 4 Te at 2.80 Å, where In had 4 Te at 2.80 Å. At a charge of 0, with one unpaired electron and 79% of the atoms' spin on one Sn and four Te, it has 4 Te at 2.90 Å, where In had 4 Te at 2.80 Å.", "These energies put the crystal 2 meV per atom above its competing phases of other formulas, which is within the functional's error, so it is taken as level with them, which narrows the chemical potentials' range or fixes them.", "At a charge of 0 the defect can capture a hole from the valence-band top, which frees 0.82 eV. The atoms then move, by 3.4 amu^½ Å in mass-weighted distance, and give 0.18 eV to phonons, so the emission peaks at 0.63 eV. Of that relaxation, 0.03 eV is the correction for the cell's size, mostly for the ions' polarisation beyond it. The motion and its forces are only those within the cell. By the forces that set off that motion, the phonons' mean energy is 16 meV, and so the Huang–Rhys factor is 12. That makes the band 0.13 eV wide at half its height in the cold, and 0.23 eV at 300 K. The two states' parabolas cross 0.55 eV up, which is the classical barrier to capture without light. Any error in HSE06's gap passes into these energies. Stiff modes rule the phonons' mean energy, so the Huang–Rhys factor is a lower bound. In our tests in GaN, this method's emission peaks were 0.15 to 0.9 eV too low.", "These further numbers aren't settled. At a charge of 0 the search for a trapped electron found one that is bound by 0.33 eV, but only 21% of it lies on its leading atom. The distortion that traps the electron costs 0.22 eV, so that its light would peak at 0.58 eV."]}, "run_times": {"this_property": ["Our DFT code, r²SCAN single point, 2 runs (8 atoms): 10 s (36 k-points) and 18 s (144 k-points) on 4 vCPUs (AMD EPYC).", "Our DFT code, r²SCAN single point with band energies, 3 runs (8 atoms): from 9 s (75 k-points, bands at 4 k-points) to 27 s (5×5×5 k-mesh, bands at 80 k-points) on 4 vCPUs (AMD EPYC), summing to 49 s.", "Our DFT code, HSE06 single point, 2 runs (8 atoms, 75 k-points): 35 to 38 s each on 16 vCPUs (AMD EPYC).", "Our DFT code, r²SCAN DFPT Γ-point phonons, permittivity and Born charges with their ground state (8 atoms, 144 k-points, further k-points of its own for the field's response): 1.9 min on 16 vCPUs (AMD EPYC).", "pydefect, finite-size charge corrections, 18 runs: 2 to 3 s each on 4 vCPUs (AMD EPYC), summing to 47 s.", "Its runs, timed or not, include those on the perfect crystal, and any on an element, but not those behind its hull of competing phases."]}}